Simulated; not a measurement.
{"formula": "Hf2ZrZn", "space_group": "P4mm", "property": "plasma frequency and Fermi velocity", "method": {"name": "r²SCAN", "program": "The DFT code and BoltzTraP2 26.3.1", "known_error": "In our tests on 28 metals, its plasma frequencies missed the measured ones by 13% in the median and were mostly too high, most of all in the magnets Fe and FeSn, at 1.7 and 2.6 times the measured."}, "notes": ["BoltzTraP2 interpolated the bands from 243 irreducible k-points. The sums over the Fermi surface are at 300 K, without spin–orbit coupling. The plasma frequency is Drude's, unscreened. All electrons are taken to have one mean free path λ, which isn't calculated. Correlations that make electrons heavier are left out."], "structure": {"cell": {"a": 3.193, "c": 8.044}, "sites": [["Hf", "1a", 0, 0, 0], ["Hf", "1b", 0.5, 0.5, 0.2655], ["Zr", "1a", 0, 0, 0.5448], ["Zn", "1b", 0.5, 0.5, 0.7765]], "relaxed_in": "r²SCAN", "starting_structure": "a calculated one from the Open Quantum Materials Database"}, "values": {"plasma_frequency_eV": 4.03, "rms_fermi_velocity_1e5_m_per_s": 3.82, "resistivity_times_mean_free_path_1e-16_ohm_m2": 12.7, "lowest_plasma_frequency_eV": 2.89, "highest_plasma_frequency_eV": 4.49, "resistivity_times_mean_free_path_along_best_axis_1e-16_ohm_m2": 10.4, "resistivity_times_mean_free_path_along_worst_axis_1e-16_ohm_m2": 22.6}, "ground_state": {"method": "r²SCAN", "program": "dft", "energy_above_hull_meV_per_atom": 32, "magnetic_order": "none"}, "notes_on_the_results": {"notes": ["The plasma frequency is 4.49 eV in the ab plane and 2.89 along c, with a root mean square of 4.03. On their own k-mesh, these sums have 0.87 states per eV and atom at the Fermi level.", "The resistivity times λ is 10.4 × 10⁻¹⁶ Ω m² in the ab plane and 22.6 along c, with a harmonic mean of 12.7."]}, "run_times": {"this_property": ["r²SCAN single point with band energies, 3 runs (4 atoms, 576 k-points): from 13 s (bands at 93 k-points) to 27 s (bands at 320 k-points) on 4 vCPUs (AMD EPYC), summing to 59 s.", "BoltzTraP2, band interpolation and Boltzmann transport, 2 runs (4 atoms, 5 bands): 4 s (93 irreducible k-points) and 4 s (243 irreducible k-points) on 4 vCPUs (AMD EPYC).", "Together these used 4.5 vCPU-minutes."]}}